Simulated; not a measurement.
{"formula": "CaMoSiO5", "space_group": "C2/c", "property": "pair of antisites", "of": {"defect": "two of Ca, Mo and Si on each other's sites", "charge": 0}, "method": {"name": "r²SCAN+U (U = 2.7 eV on Mo) supercell, relaxed in a fixed cell", "program": "dft", "known_error": "It wasn't checked against measurement; in our tests larger cells changed it by up to 0.52 eV, and may change it by more where the two atoms aren't neighbours or leave their sites."}, "notes": ["Only the neutral defect was calculated, though in a crystal with a gap a charged one may cost less.", "The remaining notes are on the crystal's structure and ground state.", "The gap in r²SCAN+U may be too narrow, but a U on Mo or W can also open a gap in a crystal that is really a metal.", "r²SCAN+U can choose the wrong magnetic order, or give one to a crystal that really has none."], "values": {"energy_to_exchange_two_nearby_atoms_eV": null}, "structure": {"cell": {"a": 6.664, "b": 8.866, "c": 7.207, "beta": 114.07}, "sites": [["Ca", "4e", 0, 0.3335, 0.25], ["Mo", "4a", 0, 0, 0], ["Si", "4e", 0, 0.681, 0.25], ["O", "4e", 0, 0.0755, 0.25], ["O", "8f", 0.109, 0.2167, 0.6261], ["O", "8f", 0.1786, 0.4346, 0.9099]], "relaxed_in": "r²SCAN+U (U = 2.7 eV on Mo)", "starting_structure": "a calculated one from the Alexandria database"}, "ground_state": {"method": "r²SCAN+U", "program": "dft", "energy_above_hull_meV_per_atom": 18, "magnetic_order": "antiferromagnetic"}, "notes_on_the_results": {"notes": ["Its energy isn't settled. It changes how the orbitals are filled over 5.1 Å away, so the supercell has left the crystal's state. In a supercell of 96 atoms that repeats every 11.1 Å, the calculation gave 2.22 eV for the exchange of Ca–Mo (3.41 Å). The cell's net moment changed by 8.00 μB. A lone swap's energy in this crystal may be very different, so nothing here counts as a value. A learned potential (PET-OMat) gave DFT its first guess."]}, "run_times": {"this_property": ["The learned potential PET-OMat, relaxations of a supercell with an antisite pair (96 atoms, 5 defect positions): 3.0 min on 16 vCPUs (AMD EPYC).", "r²SCAN+U relaxation in a fixed cell, 9 runs (96 atoms, 8 k-points, spin-polarised): from 1.7 min (7 steps) to 5.3 min (24 steps) on 16 vCPUs (AMD EPYC), summing to 32 min.", "r²SCAN+U single point, 12 runs (spin-polarised): from 14 s (32 atoms, 24 k-points) to 6.9 min (96 atoms, 48 k-points) on 16 vCPUs (AMD EPYC), summing to 30 min.", "Together these used 17 vCPU-hours.", "Its runs, timed or not, include those on the perfect crystal."]}}